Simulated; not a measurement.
{"formula": "ZrSeS", "space_group": "P3m1", "property": "relaxed structure and ground state", "method": {"name": "PBEsol", "program": "dft", "in_general": "The crystal is relaxed with density functional theory in a plane-wave PAW code, using PBEsol, a GGA functional, with spin. DFT starts from a learned potential's guess (PET-MAD or PET-OMat) where that lies near the starting structure, and from the starting structure too where the guess goes far. A few collinear magnetic orders are tried wherever a moment survives, and the relaxation keeps the starting symmetry unless such an order lowers it. All this is at 0 K, for perfectly ordered crystals, without zero-point energy, spin–orbit coupling, a Hubbard U or long-range dispersion forces.", "caveats": ["Real crystals have S and Se mixed at random. This is an ordered model, with S on one side of each layer and Se on the other."]}, "values": {"volume_Å3_per_atom": 23.53, "density_g_per_cm3": 4.76, "formation_energy_eV_per_atom": -1.464, "band_gap_eV": 0.37, "least_direct_gap_eV": 1.17, "magnetic_order": "none"}, "structure": {"cell": {"a": 3.679, "c": 6.024}, "sites": [["Zr", "1a", 0, 0, 0], ["Se", "1b", "1/3", "2/3", 0.2718], ["S", "1c", "2/3", "1/3", 0.7679]], "relaxed_in": "PBEsol", "starting_structure": "a calculated one from the Materials Project", "before_relaxation": {"space_group": "P3m1", "cell": {"a": 3.75, "c": 6.235}, "sites": [["Zr", "1a", 0, 0, 0], ["Se", "1b", "1/3", "2/3", 0.2591], ["S", "1c", "2/3", "1/3", 0.7784]]}}, "notes_on_the_results": {"notes": ["Relaxed ZrSeS: space group P3m1, 3 atoms in the primitive cell, 23.53 Å³ per atom, 4.76 g/cm³", "Neighbours: Zr has 3 S at 2.54 Å and 3 Se at 2.68 Å [ZrS₃Se₃ octahedron, angles 87 to 93°]. Se has 3 Zr at 2.68 Å. S has 3 Zr at 2.54 Å. The shortest Zr–Zr distance is 3.68 Å.", "The strongest bonds, judged by their lengths, form layers, and the shortest contact between those is Se–S at 3.67 Å.", "Formation energy: −1.464 eV per atom, from hcp Zr (space group P6_3/mmc), trigonal Se (space group P3_121) and orthorhombic S₈ (space group Fddd).", "Magnetism: no moments survive from a start with parallel spins.", "Band gap (PBEsol): 0.37 eV, indirect, from Γ to L. The least direct gap is 1.17 eV, at Γ."]}, "run_times": {"this_calculation": ["PBEsol single point, 4 runs (3 atoms): from 3 s (196 k-points, light settings) to 5 s (144 k-points, spin-polarised) on 4 vCPUs (AMD EPYC), summing to 16 s.", "PBEsol relaxation, 2 runs (3 atoms): 7 s (600 k-points, 4 steps) and 8 s (288 k-points, 7 steps) on 4 vCPUs (AMD EPYC).", "PBEsol single point with band energies, 2 runs (3 atoms, 375 k-points): 3 s (bands at 8 k-points) and 6 s (bands at 202 k-points) on 4 vCPUs (AMD EPYC).", "Together these used 2.7 vCPU-minutes."]}}